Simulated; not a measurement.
{"defect": "a dangling bond on Si, backed by two N and one O", "passivant": "O", "place": "3.4 Å into the amorphous Si₂N₂O from interface 2, Si(001) under Si₂N₂O", "stack": "Si₂N₂O on Si(001)", "series": ["one dangling bond's passivants (at H176, a dangling bond on Si, backed by two N and one O) in a stack of Si₂N₂O on Si(001), by the passivant", "O on the dangling bonds in a stack of Si₂N₂O on Si(001)"], "model": "The clean cell has 244 atoms and is 11.5 × 11.5 Å in the plane. It repeats 18 Å of Si and 10 Å of amorphous Si₂N₂O, with no vacuum. In the plane the Si has r²SCAN's lattice constant (a = 5.444 Å). The film is one small, fully bonded network of about 2.9 g/cm³, which stands in for the glass. The channel's atoms with one, two and three bonds to O or N number 2, 6 and 1 at interface 1, and 2, 6 and 1 at interface 2. The cell is one of 48 networks that were annealed by switching bonds under a model of springs, with eight H atoms on chosen sorts of site. The learned potential PET-MAD relaxed the lowest, and r²SCAN chose among eight for a low energy, a clean gap, a small field in the channel and a usual density. The first choice broke bonds as it aged, and this is a later one. The cell was aged until 47 anneals and pushes with PET-MAD proposed nothing that r²SCAN put 0.01 eV lower. r²SCAN then relaxed its atoms and its period. A real interface has many local structures, and this is only one.", "method": "Plane-wave PAW DFT in our DFT code, with waves that fade out about a cutoff of 510 eV and end at 561, the one k-point (¼, ¼, ¼) and 0.01 eV of Gaussian smearing. The meta-GGA r²SCAN and the screened hybrid HSE06 each relaxed all the atoms, at a fixed lattice. The learned potential PET-MAD, which knows no charge, relaxed 12 starts of the bare defect and 42 with the passivant, and proposed their forms. Rough neutral single points, and then the relaxed states' orbitals, suggested which charges could be stable with the Fermi level between about -1.6 and 2.7 eV on HSE06's scale below. No charge past ±4 was tried, nor past ±2 in a cell that differs from the clean one only by an O atom or an added H. r²SCAN relaxed the likeliest forms, and any that were built by rule, with the charge +1, 0 or −1 when bare and 0 or −1 with the passivant. In each charge that the passivated one held, it also relaxed any new form among the lowest two that another learned potential found from those forms and 32 or more distortions. For the passivated defect that search had two rounds, whose starts and forms are counted together, repeats included. The second had more and other distortions, and handed up to twice as many forms to r²SCAN. HSE06 relaxed the lowest of them, and further starts. Each charge's lowest state was then solved again with a free spin and a search for lower electronic states. A charge counts only if it stays at the defect, and its periodic images are removed by this study's own solution of Komsa and Pasquarello's model for layered dielectrics. The single points are only of the charges that HSE06 holds. So small a cell can't show a shallow level. A layer's band edges are calculated apart, in the same functional on a k-mesh, and lined up by the potential at its inner atoms. They are the bulk material's, and lack a thin layer's confinement, though a monolayer's are those of the lone sheet. A crystal's have r²SCAN's shift from spin–orbit coupling, which nothing else has, and a glass's lie in the tails of its bands. No energy has vibrations or temperature.", "known_errors": "Against 10 measured activation energies of H₂'s reaction with dangling bonds and of the H's loss, with zero-point terms, HSE06 was 0.35 eV off on average (16% of their size). That missed our marks, but beat predicting no change between like cases. The others' mean misses were: HISS 0.36 eV (17%), r²SCAN 0.39 eV (18%). At the Si and Ge of a channel, its barriers counted from H₂ in the gas were on average 0.33 eV too low (21%), and its energies to free an H atom 0.48 eV too high (18%). Some of the measured barriers count from H₂ dissolved in the oxide, which could move that first error by 0.1 eV (6%) either way. Those are all in Si, SiGe, SiC or SiO₂, and no other material's, passivant's or step's energy was checked. r²SCAN's anharmonic X–H stretches were on average 2.6% from 12 measured ones, some of them on free surfaces. That failed our check, as it did no better between like cases than predicting no change. Against 10 measured levels of dangling bonds at Si and SiC under SiO₂, HSE06 was 0.58 eV off on average (28% of the gap). That failed our check, as it did no better between like cases than predicting no change. On Si its +1/0 levels were on average 0.31 eV too low (28%), and its 0/−1 levels 0.13 eV too high (12%). On SiC those of a C adatom over a second-layer C, which may not be the measured centre, were 2.01 eV too high (62%). Against 46 measured levels of main-group defects in bulk crystals, placed in the middle of such stacks' channels, HSE06 gave a value for 43, and was 0.13 eV off on average (7% of the gap). That missed our marks, but beat predicting no change between like cases. Against 24 measured levels of transition metals placed likewise, HSE06 was 0.18 eV off on average (13% of the gap). That passed our check. Against 9 measured levels in insulators, which are less surely assigned, HSE06 gave a value for 7, and was 0.54 eV off on average (8% of the insulator's calculated gap), mostly too low. That missed our marks, but beat predicting no change between like cases. Against 36 measured valence offsets at insulators, HSE06 was 0.73 eV off on average (36% of their size), mostly too low. That missed our marks, but beat predicting no change between like cases. HSE06's isotropic hyperfine couplings were a median of 22% from 9 measured ones. That missed our marks, but beat predicting no change between like cases. A 4×4 k-mesh moved r²SCAN's formation energies of seven defects by up to 0.03 eV (about 1%) in a stack on Si that is 12 Å wide, and a Si vacancy's by 0.18 eV (about 5%) in one of 11 Å. The search for forms had one round unless the method says two, and it can miss a lower one, above all in a glass. After one round, a harder search put some charge over 0.1 eV lower in r²SCAN in 18 of 70 random defects, by 0.55 eV on average (19% of those formation energies) and up to 1.3. After two, a third round did so in 8 of 50 others, by 0.47 eV on average (23% of those formation energies) and up to 1.0. A state with fewer than two unpaired electrons had our DFT code's light search for lower electronic states, and its standard one lowered none of 180 such states. In 139 defects, VASP's r²SCAN levels on the same structures differed by 0.02 eV on average (0.8% of the first layer's HSE06 gap). In 73 cases drawn at random, a wider search from another seed found a passivated form over 0.1 eV lower in r²SCAN for 21, by up to 3.44 eV (74% of its binding energy). In 69 cases, VASP's r²SCAN binding energy on the same structures differed by 0.03 eV on average (0.5%).", "notes": ["The stack was built round an H atom at this site, so a larger passivant may have less room than one that was there as the insulator grew.", "In each charge the search preferred forms in which the passivant stays as a cap on that atom. One with other bonds can be lower.", "In HSE06 the passivant isn't only a cap, as it also bonds to other atoms: in charge −1, Si193. Such a charge's energies aren't those of one bond.", "Bare: The defect may have further levels in its own layer's wider gap, since a charge whose orbital lies in the bands of Si can't be kept on it here.", "Bare: At a level outside the gap of Si, one of the two charges would in time give its carrier to those bands. It stays at the defect here, since this thin cell's gap is wider or its own atoms hold it.", "With the passivant: Other charges were tried only in r²SCAN, which gave none that HSE06 took up. This cell can't show a shallow level.", "With the passivant: The defect may have further levels in its own layer's wider gap, since a charge whose orbital lies in the bands of Si can't be kept on it here.", "Bare: In a separate study of the same states, a cell of twice the area moved HSE06's level 0/−1 by -0.14 eV (12% of the gap). So the levels aren't converged to better than that."], "conventions": "Edges, levels and orbitals count from each functional's own valence edge of Si, where that layer comes nearest to the bare defect. A built-in field makes that edge vary with depth, which moves any energy that changes the charge. A binding energy is what it takes to remove the passivant, and a reaction energy is negative where passivation gives energy off. An energy at an edge or at mid-gap has the Fermi level there in Si, and each defect in its lowest held charge. Atoms keep their numbers in the clean stack, added ones follow those, and z runs across the layers. Each near atom is at its periodic image nearest the defect, so a bond may cross the cell's edge. An IAO charge is an atom's charge in our DFT code's intrinsic atomic orbitals.", "band_edges_eV": {"HSE06": {"Si": {"valence": 0.0, "conduction": 1.13}, "amorphous Si₂N₂O": {"valence": -1.66, "conduction": 3.35}}, "HISS": {"Si": {"valence": 0.0, "conduction": 1.41}, "amorphous Si₂N₂O": {"valence": -1.96, "conduction": 3.93}}, "TASK": {"Si": {"valence": 0.0, "conduction": 1.0}, "amorphous Si₂N₂O": {"valence": -1.54, "conduction": 3.76}}, "r²SCAN": {"Si": {"valence": 0.0, "conduction": 0.76}, "amorphous Si₂N₂O": {"valence": -1.3, "conduction": 2.77}}, "G₀W₀ from HSE06, in the bulk crystal, on HSE06's scale, with no like correction to the defect's levels": {"known_error": "G₀W₀'s edges aren't shown to be better than the hybrids'. It has no vertex terms or vibrations, its gap of Si is 1.41 eV, or 26% over the 1.12 measured at room temperature, and a start from r²SCAN made seven crystals' gaps 6 to 15% narrower.", "Si": {"valence": -0.55, "conduction": 0.86}}}, "binding_energy_eV": {"against a free O atom": {"with both in charge −1": {"HSE06": 7.77, "HISS": 8.11, "r²SCAN": 8.03}, "at the valence edge": {"HSE06": 4.52, "HISS": 4.26, "r²SCAN": 5.5}, "at mid-gap": {"HSE06": 5.65, "HISS": 5.66, "r²SCAN": 6.26}, "at the conduction edge": {"HSE06": 6.78, "HISS": 7.07, "r²SCAN": 7.02}}}, "reaction_energy_at_mid-gap_eV": {"exchanging atoms with O₂ molecules": {"HSE06": -2.93, "HISS": -3.13, "r²SCAN": -3.43}, "from H₂O, giving off H₂": {"HSE06": -0.32, "HISS": -0.37, "r²SCAN": -0.95}}, "effect on the gap of Si": {"bare, it has the charge +1 across the gap, as a fixed charge or an ionised donor; with the passivant, it has the charge −1 across the gap, as a fixed charge or an ionised acceptor": ["HSE06", "HISS", "r²SCAN"]}, "lowest_held_charges_as_the_Fermi_level_rises_through_that_gap": {"bare": {"HSE06": ["+1"], "HISS": ["+1"], "TASK": ["+1"], "r²SCAN": ["+1"]}, "passivated": {"HSE06": ["−1"], "HISS": ["−1"], "r²SCAN": ["−1"]}}, "charge_transition_levels_eV": {"bare": {"+1/0, which are never the lowest together in HSE06": {"HSE06": 1.79, "HISS": 1.99, "TASK": 1.58, "r²SCAN": 1.35}, "+1/−1": {"HSE06": 1.62, "HISS": 1.93, "TASK": 1.48, "r²SCAN": 1.27}}, "passivated": "No deep level was found."}, "agreement_of_the_functionals": {"spread_of_the_binding_energy_at_mid-gap": "0.61 eV, or 11% of HSE06's binding energy", "all_give_the_reaction_with_the_elements_one_sign": true, "all_give_one_effect_on_the_gap": true}, "bare_at_mid-gap_in_HSE06": [{"charge": "+1", "net_spin_moment_mu_B": 0, "atoms": [{"atom": "Si175", "bonds_angstrom": {"N151": 1.644, "O232": 1.66, "N160": 1.718, "N162": 1.849}, "bond_angles_degrees": [87.7, 91.8, 114.7, 114.8, 120.2, 121.2], "iao_charge": 1.61, "iao_charge_in_the_clean_stack": 1.38}], "new_bonds_angstrom": {"N162–Si175": 1.85}, "largest_move_of_a_host_atom_angstrom": {"within 5 Å": 0.67, "beyond": 0.11}, "included_correction_for_periodic_images_eV": 0.12}], "passivated_in_HSE06": [{"charge": "−1", "net_spin_moment_mu_B": 0, "atoms": [{"atom": "O245", "bonds_angstrom": {"Si175": 1.577, "Si193": 1.678}, "bond_angles_degrees": [153.7], "iao_charge": -0.92}, {"atom": "Si175", "bonds_angstrom": {"O245": 1.577, "O232": 1.669, "N151": 1.704, "N160": 1.736}, "bond_angles_degrees": [103.9, 104.5, 105.5, 112.5, 112.7, 117.6], "iao_charge": 1.67, "iao_charge_in_the_clean_stack": 1.38}], "new_bonds_angstrom": {"Si175–O245": 1.58, "Si193–O245": 1.68}, "largest_move_of_a_host_atom_angstrom": {"within 5 Å": 0.55, "beyond": 0.23}, "included_correction_for_periodic_images_eV": 0.12, "near_atoms_angstrom": {"O245": [-0.29, 0.73, 0.06], "Si175": [0.29, -0.73, -0.06], "O232": [1.53, -0.79, 1.05], "N151": [0.7, -0.88, -1.71], "N160": [-0.93, -1.94, 0.23], "Si193": [-0.79, 2.2, -0.57], "Si186": [0.65, 0.66, -2.42], "O222": [-0.59, 1.61, -2.18], "O228": [1.91, 1.46, -1.87], "O243": [-1.28, 2.59, 1.0], "Si201": [-2.25, -2.13, -0.86], "O242": [-2.8, 0.41, 1.62], "Si198": [1.73, -2.12, 1.99], "Si192": [-0.28, -3.15, 1.28], "N126": [0.53, 3.44, -0.57], "Si214": [-2.34, 1.97, 1.97], "Si195": [1.3, -2.03, -2.8], "N162": [1.42, -3.35, 0.81], "N148": [-2.51, 2.6, -1.29]}}], "charges_tried_and_not_held_with_the_passivant": {"r²SCAN": {"0": "a hole lay in the stack's own filled states, wholly or in part"}}, "run_times": ["r²SCAN relaxation in our DFT code, 10 runs (243 to 244 atoms): 43 to 287 s each on 16 vCPUs (AMD EPYC, Intel Xeon).", "search of the defect's forms with the learned potential PET-MAD, 3 runs (243 to 244 atoms): 242 to 424 s each on 16 vCPUs (AMD EPYC, Intel Xeon).", "r²SCAN single point with a search for lower states in our DFT code, 4 runs (243 to 244 atoms): 87 to 115 s each on 16 vCPUs (AMD EPYC).", "r²SCAN rough single points on the proposed forms in our DFT code, 3 runs (243 to 244 atoms): 65 to 108 s each on 16 vCPUs (AMD EPYC, AMD EPYC 9755, Intel Xeon 6975P-C).", "HSE06 relaxation in our DFT code (244 atoms): 251 s on 16 vCPUs (AMD EPYC).", "HSE06 single point with a search for lower states in our DFT code (244 atoms): 364 s on 32 vCPUs (AMD EPYC).", "HSE06 relaxation in our DFT code, 3 runs (243 atoms): 13 to 21 s each on one H200.", "HSE06 single point with a search for lower states in our DFT code, 3 runs (243 atoms): 30 to 39 s each on one H200.", "HISS single point with a search for lower states in our DFT code, 4 runs (243 to 244 atoms): 365 to 423 s each on 32 vCPUs (AMD EPYC).", "TASK single point with a search for lower states in our DFT code, 4 runs (243 to 244 atoms): 93 to 306 s each on 16 vCPUs (AMD EPYC, Intel Xeon).", "r²SCAN relaxation in our DFT code, 4 runs (244 atoms): 10 to 15 s each on one H100.", "relaxations with a learned potential, and not DFT, 2 runs (244 atoms): 3 to 15 s each on one shared H100.", "r²SCAN single point with a search for lower states in our DFT code (244 atoms): 11 s on one H100.", "HSE06 relaxation in our DFT code (244 atoms): 19 s on one H100.", "HSE06 single point with a search for lower states in our DFT code (244 atoms): 30 s on one H100.", "HISS single point with a search for lower states in our DFT code (244 atoms): 44 s on one H100."]}